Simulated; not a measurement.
{"conductor": "TiSi (FeB type)", "space_group": "Pnma (62)", "shape": "a free-standing (100) film with both faces ending in Ti that, as cut, lies 0.86 Å above the next layer, of Si", "atoms_in_the_bare_cut's_repeat": "Ti12Si12", "nominal_thickness_nm_at_r²SCAN's_lattice": 1.95, "series": ["The (100) films of TiSi (FeB type) with both faces ending in Ti that, as cut, lies 0.86 Å above the next layer, of Si", "Conductors' bare films of about 1.8 nm in thickness"], "about": "The ballistic conductance counts the channels that are open along the current, with the atoms at rest. It's the most that this perfect periodic structure could pass, with ideal contacts, and isn't a resistivity: a real line conducts far less once it's longer than a mean free path, and roughness can scatter its surface's states most.", "method": "Plane-wave PAW DFT in VASP, in r²SCAN, PBEsol and RPBE, at 450 eV, with the datasets Si and Ti_pv, about 15 Å of vacuum and no dipole correction. The structure is r²SCAN's, and in PBEsol and RPBE it's scaled evenly to that method's own bulk volume, without being relaxed again. The self-consistent run, which gives the work function, has a Gaussian smearing of 0.06 eV, and k-points that span 60 Å or more. In its fixed potential we took the bands and their slopes at 845 k-points in r²SCAN, on a mesh that is 3 times as fine near the Fermi level. Our own script then continued each level linearly across its cell of that mesh, found the chemical potential at 300 K, and averaged the number of open channels over the electrons' energies. The bulk's values are calculated likewise, along the same direction. The nominal thickness is that of a layer that holds the conductor's atoms at the bulk's mean volume for an atom. The excess energy is at 0 K, over as much of the bulk crystal as its atoms make. 1 fΩ m² is 10⁻¹⁵ Ω m², and one quantum is 77.5 µS.", "structure_found_by": "It's a flat cut through the crystal. It keeps r²SCAN's bulk lattice along its plane, in the shortest repeat. PBEsol relaxed all its atoms, both as cut and from a shaken start with no symmetry. The shaken one ended no lower, to within 8 meV, so r²SCAN then relaxed the other. Longer repeats and other packings weren't searched, so it needn't be the lowest form, and a real film might reconstruct or break up. r²SCAN's relaxation has 0.1 eV of smearing, and k-points that span 40 Å or more. With those it also tried a start with parallel moments and one with mixed signs. No moment of 0.1 μB stayed that lowers the cell by 3 meV, so the final runs start with no spin.", "tests": "Our sums gave free electrons' exact conductance within 1% in one, two and three dimensions, but they can miscount at a node or a small gap, usually upwards, unless the mesh there is very fine. Several metals' bulk conductances are within about 1% of those that a second code, our DFT code, gave by another method, and CoSi's and CuAl2's within 3%. A finer mesh moved most tested bulks' by at most about 1%. In seven films, of Cu, Ru, Mo, NiAl, MoP, CoSi and NbAs, a cutoff of 600 eV, 5 Å more vacuum, denser k-points or a finer mesh for the bands moved r²SCAN's conductance by at most 1.1%, its excess energy by 0.4% and its work function by 0.03 eV (0.7%). ", "lab_check": "The conductance hasn't been checked against measurements. The work functions missed our check, on 24 clean faces of ten elements, in films of 1.5 nm or more, against Derry, Kern and Worth's recommended values (as arXiv:1902.07811 quotes them). On average r²SCAN's were 0.28 eV (5.9%) off, PBEsol's 0.20 eV (4.2%) and RPBE's 0.41 eV (8.7%), mostly too low, where our mark was 5%. Their changes between faces were 38 to 43% off, against a mark of 35%, though about 89% had the right sign.", "doubts": ["Some of these results are doubtful; see the notes after them."], "results": {"r²SCAN": {"ballistic_conductance_along": {"[010]": {"in_quanta_of_2e2_over_h_per_nm_of_width": 4.61, "per_area_of_the_cross_section_per_fOhm_m2": 0.183, "the_bulk's_per_fOhm_m2": 0.251, "over_the_bulk's": 0.727, "quanta_with_the_chemical_potential_shifted_by_eV": {"-0.2": 8.38, "-0.1": 6.51, "+0.1": 6.17, "+0.2": 5.31}, "conductivity_over_the_bulk's_if_all_states_had_one_lifetime": 0.421}, "[001]": {"in_quanta_of_2e2_over_h_per_nm_of_width": 4.51, "per_area_of_the_cross_section_per_fOhm_m2": 0.179, "the_bulk's_per_fOhm_m2": 0.232, "over_the_bulk's": 0.772, "quanta_with_the_chemical_potential_shifted_by_eV": {"-0.2": 8.04, "-0.1": 5.35, "+0.1": 7.2, "+0.2": 7.73}, "conductivity_over_the_bulk's_if_all_states_had_one_lifetime": 0.462}}, "density_of_states_at_the_chemical_potential_per_eV_and_atom_of_the_conductor": 0.319, "the_bulk's_density_of_states": 0.239, "work_function_eV": 2.88, "excess_energy_eV_per_atom": 0.233, "excess_energy_per_nominal_surface_J_m2": 2.47}, "PBEsol": {"lengths_scaled_by": 0.9945, "ballistic_conductance_along": {"[010]": {"in_quanta_of_2e2_over_h_per_nm_of_width": 4.74, "per_area_of_the_cross_section_per_fOhm_m2": 0.189, "the_bulk's_per_fOhm_m2": 0.263, "over_the_bulk's": 0.719, "quanta_with_the_chemical_potential_shifted_by_eV": {"-0.2": 7.47, "-0.1": 5.82, "+0.1": 6.27, "+0.2": 5.12}, "conductivity_over_the_bulk's_if_all_states_had_one_lifetime": 0.391}, "[001]": {"in_quanta_of_2e2_over_h_per_nm_of_width": 4.69, "per_area_of_the_cross_section_per_fOhm_m2": 0.187, "the_bulk's_per_fOhm_m2": 0.245, "over_the_bulk's": 0.762, "quanta_with_the_chemical_potential_shifted_by_eV": {"-0.2": 8.02, "-0.1": 5.7, "+0.1": 7.68, "+0.2": 7.47}, "conductivity_over_the_bulk's_if_all_states_had_one_lifetime": 0.424}}, "density_of_states_at_the_chemical_potential_per_eV_and_atom_of_the_conductor": 0.376, "the_bulk's_density_of_states": 0.261, "work_function_eV": 2.99, "excess_energy_eV_per_atom": 0.244, "excess_energy_per_nominal_surface_J_m2": 2.62}, "RPBE": {"lengths_scaled_by": 1.0103, "ballistic_conductance_along": {"[010]": {"in_quanta_of_2e2_over_h_per_nm_of_width": 4.69, "per_area_of_the_cross_section_per_fOhm_m2": 0.184, "the_bulk's_per_fOhm_m2": 0.252, "over_the_bulk's": 0.731, "quanta_with_the_chemical_potential_shifted_by_eV": {"-0.2": 8.06, "-0.1": 6.26, "+0.1": 6.09, "+0.2": 5.21}, "conductivity_over_the_bulk's_if_all_states_had_one_lifetime": 0.412}, "[001]": {"in_quanta_of_2e2_over_h_per_nm_of_width": 4.68, "per_area_of_the_cross_section_per_fOhm_m2": 0.184, "the_bulk's_per_fOhm_m2": 0.235, "over_the_bulk's": 0.783, "quanta_with_the_chemical_potential_shifted_by_eV": {"-0.2": 8.18, "-0.1": 5.78, "+0.1": 7.62, "+0.2": 7.48}, "conductivity_over_the_bulk's_if_all_states_had_one_lifetime": 0.457}}, "density_of_states_at_the_chemical_potential_per_eV_and_atom_of_the_conductor": 0.381, "the_bulk's_density_of_states": 0.273, "work_function_eV": 2.81, "excess_energy_eV_per_atom": 0.205, "excess_energy_per_nominal_surface_J_m2": 2.13}}, "agreement_on_the_conductance_per_area": {"[010]": {"range_across_methods_as_percent_of_their_mean": 3, "it_is": "below the bulk's in every method"}, "[001]": {"range_across_methods_as_percent_of_their_mean": 4, "it_is": "below the bulk's in every method"}}, "inside_the_film": {"about": "In r²SCAN. The shares of the conductance along [010] weigh each state by its projections on the atoms' spheres, which favour d orbitals.", "layers": 24, "spacings_of_the_top_layers_in_the_bulk_and_here_A": [[0.859, 0.322], [0.573, 0.775], [0.859, 0.843]], "percent_of_the_conductance_by_layer_from_the_top": [["Ti", 12.5], ["Si", 0.6], ["Si", 0.5], ["Ti", 7.3], ["Ti", 7.3], ["Si", 0.4], ["Si", 0.4], ["Ti", 6.8], ["Ti", 6.8], ["Si", 0.4], ["Si", 0.5], ["Ti", 6.6], ["Ti", 6.6], ["Si", 0.5], ["Si", 0.4], ["Ti", 6.8], ["Ti", 6.8], ["Si", 0.4], ["Si", 0.4], ["Ti", 7.3], ["Ti", 7.3], ["Si", 0.5], ["Si", 0.6], ["Ti", 12.5]]}, "structure_in_r²SCAN": {"repeat_A": [[3.633, 0.0, 0.0], [0.0, 4.9922, 0.0]], "currents'_directions": {"[010]": [1.0, 0.0, 0.0], "[001]": [0.0, 1.0, 0.0]}, "atoms_A": [["Ti", 2.725, 4.422, 7.856], ["Si", 2.725, 6.855, 8.178], ["Si", 0.908, 3.165, 8.953], ["Ti", 0.908, 5.596, 9.795], ["Ti", 2.725, 3.135, 10.768], ["Si", 2.725, 5.7, 11.619], ["Si", 0.908, 4.268, 12.201], ["Ti", 0.908, 1.853, 13.058], ["Ti", 2.725, 4.34, 14.034], ["Si", 2.725, 6.757, 14.881], ["Si", 0.908, 3.205, 15.462], ["Ti", 0.908, 5.62, 16.315], ["Ti", 2.725, 3.124, 17.285], ["Si", 2.725, 5.701, 18.138], ["Si", 0.908, 4.261, 18.719], ["Ti", 0.908, 1.844, 19.566], ["Ti", 2.725, 4.349, 20.542], ["Si", 2.725, 6.764, 21.399], ["Si", 0.908, 3.204, 21.981], ["Ti", 0.908, 5.631, 22.832], ["Ti", 2.725, 3.1, 23.805], ["Si", 2.725, 5.661, 24.647], ["Si", 0.908, 4.359, 25.422], ["Ti", 0.908, 1.926, 25.744]]}, "notes_on_the_results": {"doubts": ["In r²SCAN, PBEsol and RPBE the conductance changes by over half within 0.1 eV of the chemical potential, so a small error in the levels would move it much."]}, "run_times": ["r²SCAN relaxation of a bulk crystal, in VASP, 2 runs (8 atoms): 117 to 236 s each on 16 vCPUs (AMD EPYC).", "r²SCAN bands of a bulk crystal, in VASP (8 atoms): 3,842 s on 32 vCPUs (AMD EPYC).", "PBEsol relaxation of a bulk crystal, in VASP, 2 runs (8 atoms): 34 to 178 s each on 16 vCPUs (Intel Xeon).", "PBEsol bands of a bulk crystal, in VASP (8 atoms): 1,099 s on 32 vCPUs (AMD EPYC).", "RPBE relaxation of a bulk crystal, in VASP, 2 runs (8 atoms): 49 to 155 s each on 16 vCPUs (AMD EPYC, Intel Xeon).", "RPBE bands of a bulk crystal, in VASP (8 atoms): 1,544 s on 32 vCPUs (AMD EPYC).", "PBEsol relaxation of a film, in VASP, 2 runs (24 atoms): 1,416 to 2,081 s each on 32 vCPUs (AMD EPYC).", "r²SCAN relaxation of a film, in VASP (24 atoms): 3,281 s on 32 vCPUs (AMD EPYC).", "r²SCAN single point of a film, in VASP, 2 runs (24 atoms): 1,438 to 2,537 s each on 32 vCPUs (AMD EPYC).", "r²SCAN bands of a film, in VASP (24 atoms): 9,337 s on 32 vCPUs (Intel Xeon).", "r²SCAN single point of a bulk crystal, in VASP (8 atoms): 477 s on 16 vCPUs (Intel Xeon).", "PBEsol bands of a film, in VASP (24 atoms): 4,998 s on 32 vCPUs (Intel Xeon).", "PBEsol single point of a bulk crystal, in VASP (8 atoms): 297 s on 16 vCPUs (AMD EPYC).", "RPBE bands of a film, in VASP (24 atoms): 4,840 s on 32 vCPUs (Intel Xeon).", "RPBE single point of a bulk crystal, in VASP (8 atoms): 229 s on 16 vCPUs (AMD EPYC)."]}